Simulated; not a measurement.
{"formula": "HfTi4N", "space_group": "C2/c", "property": "relaxed structure and formation energy", "method": {"name": "r²SCAN", "program": "dft", "known_error": "On alloys and other crystals with few anions or none in our tests, it missed measured formation enthalpies by 0.05 eV per atom and volumes by 1.5% on average. Its competing phases and elements may have used any of our builds. Put on one zero, their energies agreed within 0.13 meV per atom in nine of ten, but about one magnetic run in fifty ended in another state."}, "notes": ["A learned potential took the relaxation's first steps, and DFT finished it. No distortion of lower symmetry was looked for, except any that an order of spins or orbitals brings, so the crystal may be unstable against one.", "The values with spin–orbit coupling rest on a further run, with no atom moved. All the others leave it out.", "The hull is built from a list of measured and predicted phases of these elements, in the same method. Most of those were relaxed by a learned potential and then loosely by DFT, which in a few left the potential's cell as it was.", "In our tests the cohesive energies of 22 transition metals missed by 0.4 eV per atom on average, and a compound carries its elements' errors in proportion.", "The states at the Fermi level are averaged over about 0.1 eV.", "A label such as Ti1 counts that element's sites, in the structure's order.", "The formation energy is relative to hcp Hf, ω-Ti (lower in r²SCAN than its usual form) and N₂ molecules.", "Our list of phases has no other structure of this formula, so none was compared."], "structure": {"cell": {"a": 13.264, "b": 5.211, "c": 5.687, "beta": 105.18}, "sites": [["Hf", "4e", 0, 0.0987, 0.25], ["Ti", "8f", 0.1027, 0.4131, 0.9435], ["Ti", "8f", 0.2081, 0.0721, 0.6618], ["N", "4c", 0.25, 0.25, 0]], "relaxed_in": "r²SCAN", "before_relaxation": {"source": "a calculated one from the Alexandria database", "space_group": "C2/c", "cell": {"a": 13.289, "b": 5.236, "c": 5.699, "beta": 105.38}, "sites": [["Hf", "4e", 0, 0.0997, 0.25], ["Ti", "8f", 0.1017, 0.411, 0.9441], ["Ti", "8f", 0.208, 0.0735, 0.6604], ["N", "4c", 0.25, 0.25, 0]]}}, "values": {"formation_energy_eV_per_atom": -0.695, "energy_above_hull_meV_per_atom": 50, "cohesive_energy_eV_per_atom": 5.68, "band_gap_eV": 0.0, "states_at_fermi_level_per_eV_per_atom": 0.6, "unenhanced_sommerfeld_coefficient_mJ_per_K2_per_mol_of_atoms": 1.41, "density_g_per_cm3": 6.72, "volume_Å3_per_atom": 15.81, "magnetic_order": "none", "formation_energy_with_spin_orbit_eV_per_atom": -0.697, "band_gap_with_spin_orbit_eV": 0.0, "states_at_fermi_level_with_spin_orbit_per_eV_per_atom": 0.6, "dimensions_of_bonding": 3, "is_polar": false, "nearest_neighbours_Å": {"Ti–N": 2.06, "Hf–Ti": 2.96}, "neighbours": {"Hf": "10 Ti at 2.96 to 3.12 Å and 2 Hf at 3.02 Å [anticuboctahedron]", "Ti1": "1 N at 2.08 Å, 9 Ti at 2.85 to 3.13 Å and 3 Hf (1 at 2.96, 1 at 2.97 and 1 at 3.07 Å)", "Ti2": "2 N at 2.06 and 2.08 Å (138° apart), 10 Ti at 2.85 to 3.13 Å and 2 Hf at 3.06 and 3.12 Å", "N": "6 Ti (2 at 2.06 and 4 at 2.08 Å) [NTi₆ octahedron]"}, "lowest_mixture_of_other_formulas": [{"formula": "HfTi2N", "space_group": "Cmmm", "share_of_atoms": 0.667, "formation_energy_eV_per_atom": -1.117, "structure_is_from": "OQMD"}, {"formula": "Ti", "share_of_atoms": 0.333}], "energy_above_that_mixture_meV_per_atom": 50}, "notes_on_the_results": {"notes": ["No lower state came from starting with parallel spins."]}, "run_times": {"relaxation_and_ground_state": ["The learned potential PET-MAD, first guess at the structure, which DFT may not use (12 atoms): 11 s on 4 vCPUs (AMD EPYC).", "r²SCAN single point, 5 runs (12 atoms): from 14 s (200 k-points, light settings) to 56 s (512 k-points) on 4 vCPUs (Intel Xeon), summing to 2.8 min.", "r²SCAN relaxation (12 atoms, 243 k-points, 6 steps): 4 s on one H100 GPU.", "r²SCAN single point with band energies (12 atoms, 240 k-points, bands at 346 k-points): 3 s on one H100 GPU.", "r²SCAN single point with density of states (12 atoms, 100 k-points, 800-point k-mesh for the density of states): 30 s on 4 vCPUs (Intel Xeon 6975P-C).", "r²SCAN+SOC single point with density of states (12 atoms, 100 k-points, 800-point k-mesh for the density of states): 4 s on one H100 GPU.", "Together these used 14 vCPU-minutes and 11 s of an H100."]}}